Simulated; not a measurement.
{"formula": "FrRb2At3", "space_group": "P-3m1", "property": "refractive index and optical absorption", "method": {"name": "r²SCAN with spin–orbit coupling, by independent particles, with the shift that would give HSE06's gap without the coupling, and without excitons, local fields or phonons", "program": "dft", "known_error": "In our tests it missed 15 measured gaps of compounds of Tl, Pb or Bi by 0.4 eV on average, mostly too low, and eight refractive indices were 4% too high."}, "notes": ["Each transition is smeared by 0.1 eV, which limits how well an onset is placed.", "The onsets rest on HSE06's gap, which is too narrow in such halides, and leave out excitons, which lower a real edge and so take back part of that error. In our tests on five, that gap lay from 1.5 eV under the measured edge of absorption to 0.3 above it.", "The remaining notes are on the crystal's structure and ground state.", "Nearly all the compounds of At and Fr from which the hull is built are copies of like elements' compounds, so a missing competing phase is likelier than usual.", "Spin–orbit coupling, left out unless a result names it, is strong in At. In our r²SCAN tests it raised four astatides' formation energies by 0.2 eV per At atom, lowered KAtF₄'s by as much, and narrowed the astatides' gaps by up to 0.9 eV.", "The gap in r²SCAN+rVV10 is typically 20 to 30% too narrow, by our tests.", "With spin–orbit coupling a gap in r²SCAN+rVV10 is usually too narrow, so it needn't be nearer the real one than the gap without."], "structure": {"cell": {"a": 5.381, "c": 13.306}, "sites": [["Fr", "1a", 0, 0, 0], ["Rb", "2d", "1/3", "2/3", 0.3422], ["At", "1b", 0, 0, 0.5], ["At", "2d", "1/3", "2/3", 0.8152]], "relaxed_in": "r²SCAN+rVV10", "starting_structure": "a guess, made by putting other elements into another crystal's structure, with its cell estimated from like compounds, by learned potentials and a fit to DFT's volumes"}, "values": {"refractive_index_at_long_wavelengths": 1.82, "electronic_permittivity": 3.32, "refractive_index_at_589_nm": 1.9, "birefringence_at_long_wavelengths": 0.006, "birefringence_at_589_nm": 0.008, "abbe_number": 13, "onset_of_direct_absorption_at_1_per_μm_eV": 3.05, "onset_above_band_gap_eV": 0.02, "onset_of_direct_absorption_at_10_per_μm_eV": 4.34, "direct_absorption_at_589_nm_per_μm": 0, "efficiency_of_an_ideal_solar_cell_0.5_μm_thick_by_direct_absorption_percent": 3.9}, "ground_state": {"method": "r²SCAN+rVV10", "program": "dft", "energy_above_hull_meV_per_atom": 23, "magnetic_order": "none"}, "notes_on_the_results": {"notes": ["Every transition is moved up by 0.33 eV, which without the coupling would make the least direct gap 3.85 eV, as in HSE06. The coupling narrows r²SCAN's least direct gap by 0.83 eV, to 2.69 eV, which the shift makes 3.02 eV. It narrows r²SCAN's band gap by 0.83 eV, and the same change turns the 3.85 eV in HSE06 into 3.02 eV.", "The polarisations' onsets lie close together: their spread, from where one reaches 1 per μm to where all do, is 0.02 eV.", "Up to 10 eV, the mean ε₂, smoothed by 0.1 eV, has peaks of 4.4 at 5.6 eV and 3.8 at 7.5 eV.", "Sunlight (AM1.5G) offers 1.7 mA/cm² above the band gap of 3.02 eV, of which a film 500 nm thick on a mirror, with no reflection at its front, absorbs 1.6. With only the radiative loss of a perfect absorber with that gap, a film's efficiency would be 3.9%.", "Without the coupling, by the same functional and shift, absorption would reach 1 per μm at 3.86 eV, which is 0.01 eV above its band gap of 3.85 eV; the index at 589 nm would be 1.84; the Abbe number would be 20.0; a film's efficiency would be 0.1%."]}, "run_times": {"this_property": ["r²SCAN single point, 2 runs (6 atoms): 16 s (36 k-points) and 20 s (144 k-points) on 4 vCPUs (Intel Xeon).", "r²SCAN single point with band energies, 2 runs (6 atoms, 36 k-points): 15 s (bands at 3 k-points) and 28 s (bands at 51 k-points) on 4 vCPUs (Intel Xeon).", "HSE06 single point with band energies (6 atoms, 36 k-points, bands at 3 k-points): 17 s on 16 vCPUs (AMD EPYC).", "r²SCAN+SOC single point with band energies (6 atoms, 36 k-points, with a search for the band edges over many further k-points): 93 s on 16 vCPUs (Intel Xeon).", "r²SCAN+SOC single point with independent-particle optics (6 atoms, 50 k-points, 3,200-point k-mesh for the optics, 108 empty bands): 29 min on 32 vCPUs (Intel Xeon).", "r²SCAN single point with independent-particle optics (6 atoms, 50 k-points, 3,200-point k-mesh for the optics, 54 empty bands): 4.5 min on 16 vCPUs (Intel Xeon).", "r²SCAN single point with independent-particle optics (6 atoms, 81 k-points, 54 empty bands, k·p interpolation between the k-points): 7.2 min on 4 vCPUs (Intel Xeon).", "Together these used 17 vCPU-hours."]}}